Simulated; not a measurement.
{"formula": "K2AgMnCl5", "space_group": "Cmc2_1", "property": "relaxed structure and formation energy", "method": {"name": "r²SCAN+U+rVV10 (U = 1.7 eV on Mn)", "program": "dft", "known_error": "On oxides and halides with a U in our tests, it missed measured formation enthalpies by 0.03 eV per atom and volumes by 2% on average. Its competing phases and elements may have used any of our builds. Put on one zero, their energies agreed within 0.13 meV per atom in nine of ten, but about one magnetic run in fifty ended in another state."}, "notes": ["A learned potential took the relaxation's first steps, and DFT finished it. No distortion of lower symmetry was looked for, except any that an order of spins or orbitals brings, so the crystal may be unstable against one.", "The hull is built from a list of measured and predicted phases of these elements, in the same method. Most of those were relaxed by a learned potential and then loosely by DFT, which in a few left the potential's cell as it was.", "The energies of the metals with a U, and of O₂, F₂ and Cl₂, each have a shift that is fitted to measured formation enthalpies.", "A label such as K1 counts that element's sites, in the structure's order.", "The formation energy is relative to bcc K, fcc Ag, Mn's fitted energy and Cl₂'s fitted energy.", "Our list of phases has no other structure of this formula, so none was compared.", "Its gap is called direct or indirect in the zone of the magnetic cell, which is twice as large as the crystal's primitive cell and folds its bands.", "In our tests on five chlorides and bromides, the gap in r²SCAN with a U was up to 1.5 eV too narrow.", "r²SCAN+U+rVV10 can choose the wrong magnetic order, or give one to a crystal that really has none."], "caution": "Some of these results are doubtful; see the notes after them.", "values": {"formation_energy_eV_per_atom": -1.672, "energy_above_hull_meV_per_atom": 32, "band_gap_eV": 3.62, "gap_is_direct": false, "least_direct_gap_eV": 3.65, "density_g_per_cm3": 3.09, "volume_Å3_per_atom": 24.99, "magnetic_order": "antiferromagnetic", "kind_of_order_is_decided_in_this_method": true, "net_moment_μB_per_formula_unit": 0.0, "dimensions_of_bonding": 3, "is_polar": true, "nearest_neighbours_Å": {"Mn–Cl": 2.44, "Ag–Cl": 2.51, "K–Cl": 3.03}, "neighbours": {"K1": "8 Cl at 3.03 to 3.50 Å", "K2": "9 Cl at 3.09 to 3.83 Å", "Ag": "5 Cl (1 at 2.51, 2 at 2.71 and 2 at 2.83 Å) [distorted AgCl₅ square pyramid]", "Mn": "5 Cl at 2.44 to 2.62 Å [MnCl₅ trigonal bipyramid]", "Cl1": "2 Mn at 2.45 Å (117° apart) and 3 K (1 at 3.40, 1 at 3.43 and 1 at 3.83 Å)", "Cl2 and Cl3": "1 Mn at 2.49 to 2.62 Å, 2 Ag at 2.71 to 2.83 Å and 3 K at 3.20 to 3.50 Å", "Cl4": "1 Ag at 2.51 Å and 4 K (2 at 3.03 and 2 at 3.09 Å)", "Cl5": "1 Mn at 2.44 Å and 4 K (2 at 3.14 and 2 at 3.15 Å)"}, "shortest_distances_of_other_pairs_Å": {"Ag–Mn": 3.31, "K–Ag": 3.94}, "lowest_mixture_of_other_formulas": [{"formula": "K3AgMnCl6", "space_group": "R-3c", "share_of_atoms": 0.611, "formation_energy_eV_per_atom": -1.804, "structure_is_by_analogy": true}, {"formula": "KMnCl3", "space_group": "Pnma", "share_of_atoms": 0.278, "formation_energy_eV_per_atom": -1.919, "structure_is_from": "the Materials Project"}, {"formula": "AgCl", "space_group": "Fm-3m", "share_of_atoms": 0.111, "formation_energy_eV_per_atom": -0.617, "structure_is_from": "the Materials Project"}], "energy_above_that_mixture_meV_per_atom": 32}, "structure": {"cell": {"a": 4.188, "b": 18.137, "c": 11.844}, "sites": [["K", "4a", 0, 0.1267, 0], ["K", "4a", 0, 0.1092, 0.3721], ["Ag", "4a", 0, 0.2275, 0.6718], ["Mn", "4a", 0, 0.4112, 0.2127], ["Cl", "4a", 0, 0.0372, 0.6396], ["Cl", "4a", 0, 0.3177, 0.0436], ["Cl", "4a", 0, 0.2968, 0.3287], ["Cl", "4a", 0, 0.3657, 0.6846], ["Cl", "4a", 0, 0.4807, 0.3887]], "relaxed_in": "r²SCAN+U+rVV10 (U = 1.7 eV on Mn)", "before_relaxation": {"source": "a calculated one from the Alexandria database", "space_group": "Cmc2_1", "cell": {"a": 4.143, "b": 18.84, "c": 12.79}, "sites": [["K", "4a", 0, 0.1258, 0], ["K", "4a", 0, 0.1274, 0.3649], ["Ag", "4a", 0, 0.2263, 0.6446], ["Mn", "4a", 0, 0.4321, 0.2372], ["Cl", "4a", 0, 0.0417, 0.6475], ["Cl", "4a", 0, 0.2992, 0.0207], ["Cl", "4a", 0, 0.3152, 0.3029], ["Cl", "4a", 0, 0.3618, 0.6805], ["Cl", "4a", 0, 0.4935, 0.3972]]}}, "notes_on_the_results": {"notes": ["The crystal's relaxation moved far from the starting structure.", "Through its 5 Cl, Ag shares edges with 2 Ag and 2 Mn. Through its 5 Cl, Mn shares edges with 2 Ag, and corners with 2 Mn (Mn–Cl–Mn 117°). That count leaves out K.", "Occupations of the d shells' natural orbitals, out of 1 for each spin, with U = 1.7 eV on Mn: Mn, majority 1.00 × 3, 0.99 × 2 and minority 0.10, 0.06, 0.05, 0.03 × 2."]}, "run_times": {"relaxation_and_ground_state": ["The learned potential PET-OMat, first guess at the structure, which DFT may not use (18 atoms): 11 s on 4 vCPUs (Intel Xeon).", "r²SCAN+U+rVV10 single point, 4 runs (18 atoms, spin-polarised): from 16 s (24 k-points, light settings) to 60 s (20 k-points) on 4 vCPUs, summing to 2.9 min.", "r²SCAN+U+rVV10 single point, 16 runs (spin-polarised): from 16 s (36 atoms, 12 k-points, light settings) to 83 s (36 atoms, 40 k-points, light settings) on 16 vCPUs, summing to 9.8 min.", "r²SCAN+U+rVV10 relaxation, 2 runs (18 atoms, spin-polarised): 16 s (24 k-points, 2 steps) and 59 s (20 k-points, 8 steps) on 16 vCPUs (Intel Xeon).", "r²SCAN+U+rVV10 single point with band energies, 3 runs (36 atoms, 40 k-points, spin-polarised): from 2.0 min (bands at 24 k-points) to 3.7 min (bands at 54 k-points) on 16 vCPUs (Intel Xeon), summing to 7.8 min.", "Together these used 5.2 vCPU-hours."]}}